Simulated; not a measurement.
{"formula": "CsInNpSe3", "space_group": "P2_1/m", "property": "relaxed structure and formation energy", "method": {"name": "r²SCAN+rVV10", "program": "dft", "known_error": "On compounds of Pa to Cm in our tests, with or without rVV10, it missed over 50 measured formation enthalpies by 0.07 to 0.08 eV per atom and 147 volumes by 2.2% on average."}, "notes": ["A learned potential took the relaxation's first steps, and DFT finished it. No distortion of lower symmetry was looked for, except any that an order of spins or orbitals brings, so the crystal may be unstable against one.", "The values with spin–orbit coupling rest on a further run, with no atom moved and the spins started along c. All the others leave it out. With Pa to Cm we haven't tested the coupling's effect on the formation energy against measurement, and it can differ much between functionals and between programs.", "The hull is built from a list of measured and predicted phases of these elements, in the same method. Most of those were relaxed by a learned potential and then loosely by DFT, which in a few left the potential's cell as it was.", "In our tests the cohesive energies of Th to Cm missed by up to 1 eV per atom.", "The states at the Fermi level are averaged over about 0.1 eV.", "A label such as Se1 counts that element's sites, in the structure's order.", "The formation energy is relative to bcc Cs, fcc In, α-Np and trigonal Se.", "Our list of phases has no other structure of this formula, so none was compared.", "A partly filled 5f shell has several states in r²SCAN, and a calculation can end in one that is up to 0.1 eV per atom above the lowest, with another gap and another ranking of the magnetic orders.", "The moments on neptunium are the spins alone, without the orbital moment, which opposes the spin and is usually as large or larger. The real moments on neptunium, and their order, may be quite different, or they may vanish.", "Neptunium has no stable isotope, so this crystal is radioactive.", "r²SCAN+rVV10 can give a metal moments that are too large, or that the real one lacks, and can choose the wrong order."], "caution": "Some of these results are doubtful; see the notes after them.", "structure": {"cell": {"a": 9.139, "b": 4.101, "c": 11.538, "beta": 108.37}, "sites": [["Cs", "2e", 0.2394, 0.25, 0.2854], ["In", "2e", 0.1216, 0.25, 0.5708], ["Np", "2e", 0.6472, 0.25, 0.1527], ["Se", "2e", 0.1166, 0.25, 0.8019], ["Se", "2e", 0.5854, 0.25, 0.8922], ["Se", "2e", 0.6667, 0.25, 0.4099]], "relaxed_in": "r²SCAN+rVV10", "before_relaxation": {"source": "a calculated one from the Alexandria database", "space_group": "P2_1/m", "cell": {"a": 9.289, "b": 4.158, "c": 11.634, "beta": 109.12}, "sites": [["Cs", "2e", 0.2339, 0.25, 0.2777], ["In", "2e", 0.1229, 0.25, 0.5717], ["Np", "2e", 0.6448, 0.25, 0.1511], ["Se", "2e", 0.1261, 0.25, 0.8071], ["Se", "2e", 0.5804, 0.25, 0.8937], ["Se", "2e", 0.6635, 0.25, 0.4023]]}}, "values": {"formation_energy_eV_per_atom": -1.376, "energy_above_hull_meV_per_atom": 58, "cohesive_energy_eV_per_atom": 4.12, "band_gap_eV": 0.0, "states_at_fermi_level_per_eV_per_atom": 0.28, "unenhanced_sommerfeld_coefficient_mJ_per_K2_per_mol_of_atoms": 0.67, "density_g_per_cm3": 5.84, "volume_Å3_per_atom": 34.2, "magnetic_order": "ferromagnetic", "kind_of_order_is_decided_in_this_method": false, "net_moment_μB_per_formula_unit": 3.62, "formation_energy_with_spin_orbit_eV_per_atom": -1.354, "band_gap_with_spin_orbit_eV": 0.0, "states_at_fermi_level_with_spin_orbit_per_eV_per_atom": 0.3, "dimensions_of_bonding": 3, "is_polar": false, "nearest_neighbours_Å": {"In–Se": 2.68, "Np–Se": 2.88, "Cs–Se": 3.61}, "neighbours": {"Cs": "7 Se (2 at 3.61, 3 at 3.71 and 2 at 3.92 Å) and 1 In at 3.77 Å", "In": "3 Se (1 at 2.68 and 2 at 2.78 Å) and 2 In at 3.09 Å [InSe₃, with angles of 95 and 99°]", "Np": "6 Se (3 at 2.88, 2 at 2.90 and 1 at 2.92 Å) [NpSe₆ octahedron, angles 85 to 94°]", "Se1": "1 In at 2.68 Å, 2 Np at 2.90 Å and 2 Cs at 3.71 Å", "Se2": "3 Np at 2.88 Å and 2 Cs at 3.61 Å", "Se3": "2 In at 2.78 Å, 1 Np at 2.92 Å and 3 Cs (1 at 3.71 and 2 at 3.92 Å)"}, "shortest_distances_of_other_pairs_Å": {"In–Np": 3.82}, "lowest_mixture_of_other_formulas": [{"formula": "CsInSe2", "space_group": "C2/c", "share_of_atoms": 0.444, "formation_energy_eV_per_atom": -1.158, "structure_is_from": "the Materials Project"}, {"formula": "Np2Se3", "space_group": "Pnma", "share_of_atoms": 0.278, "formation_energy_eV_per_atom": -1.866, "structure_is_by_analogy": true}, {"formula": "CsNpSe2", "space_group": "P6_3/mmc", "share_of_atoms": 0.222, "formation_energy_eV_per_atom": -1.803, "structure_is_from": "Alexandria"}, {"formula": "In", "share_of_atoms": 0.056}], "energy_above_that_mixture_meV_per_atom": 58}, "notes_on_the_results": {"notes": ["Through its 3 Se, In shares edges with 2 Np, and corners with 2 In (In–Se–In 95°). Through its 6 Se, Np shares edges with 2 In and 4 Np. That count leaves out Cs.", "The magnetic order is undecided, since the lowest states are too close to rank with confidence.", "Its electrons could fill whole bands, but these overlap the next by at least 1.18 eV. r²SCAN puts the filled 5f levels of neptunium too high and the empty ones too low, which can close a gap, and then makes its magnetic order unreliable."]}, "run_times": {"relaxation_and_ground_state": ["The learned potential PET-OMat, first guess at the structure, which DFT may not use (12 atoms): 7 s on 4 vCPUs (Intel Xeon).", "r²SCAN+rVV10 single point (12 atoms, 30 k-points, spin-polarised): 11 min on 4 vCPUs (Intel Xeon).", "r²SCAN+rVV10 single point, 15 runs (spin-polarised): from 66 s (12 atoms, 100 k-points, light settings) to 18 min (12 atoms, 216 k-points) on 16 vCPUs (Intel Xeon), summing to 74 min.", "r²SCAN+rVV10 single point, 3 runs (24 atoms, 120 k-points, spin-polarised): 6.2 to 31 min each on 32 vCPUs (Intel Xeon), summing to 62 min.", "r²SCAN+rVV10 relaxation (12 atoms, 96 k-points, spin-polarised, 8 steps): 8.9 min on 16 vCPUs (Intel Xeon).", "r²SCAN+rVV10 relaxation (24 atoms, 56 k-points, spin-polarised, 5 steps): 54 min on 32 vCPUs (Intel Xeon).", "r²SCAN+rVV10 relaxation, with its SCF unconverged (24 atoms, 56 k-points, spin-polarised): 8.8 min on 16 vCPUs (Intel Xeon).", "r²SCAN+rVV10 single point with band energies (12 atoms, 240 k-points, bands at 191 k-points, spin-polarised): 19 min on 16 vCPUs (Intel Xeon).", "r²SCAN+rVV10 single point with density of states (12 atoms, 48 k-points, 384-point k-mesh for the density of states, spin-polarised): 3.4 min on 16 vCPUs (Intel Xeon).", "r²SCAN+rVV10+SOC single point with density of states (12 atoms, 48 k-points, 384-point k-mesh for the density of states): 37 min on 16 vCPUs (Intel Xeon).", "Together these used 103 vCPU-hours."]}}